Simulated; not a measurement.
{"formula": "Cu3Sn(PO4)4", "space_group": "Pm", "property": "Mössbauer parameters", "of": {"nucleus": "119Sn"}, "method": {"name": "r²SCAN", "program": "dft", "known_error": "In our tests its isomer shifts missed 27 measured ones by 0.12 mm/s on average, and its splittings were typically a quarter off, and too large for tin(II)."}, "notes": ["The parameters are for atoms at rest. Velocities are for the γ ray of 23.87 keV. The splitting has the sign of eQVzz, for the excited level's tabulated quadrupole moment Q of −132 mb (Stone, IAEA, INDC(NDS)-0833, 2021).", "The hyperfine field rests on the calculated magnetic order, leaves out its orbital and dipolar parts, and isn't given as a value. At Sb in Pd₂MnSb it was 15% too large (Phys. Rev. C 13, OSTI 7362589).", "The isomer shift is against CaSnO₃ or SnO₂, from the density at the nucleus by a straight line that is fitted to the measured shifts of 27 sites. How well it ranks similar crystals hasn't been tested.", "Spin–orbit coupling is left out, which can move the gradients at and beside Sn. In our tests it moved some heavy elements' by next to nothing, and Bi's in Bi₂Se₃ by over half.", "The gradients are those of the magnetic state, whose order, uneven filling of the orbitals or slight distortion can give a site a gradient or an asymmetry that the structure's symmetry forbids.", "The remaining notes are on the crystal's structure and ground state.", "r²SCAN can choose the wrong magnetic order, or give one to a crystal that really has none."], "caution": "The crystal's structure or ground state is in some doubt; see the notes after the results.", "values": {"sites": {"Sn": {"isomer_shift_mm_per_s": -0.06, "quadrupole_splitting_mm_per_s": -1.07, "Vzz_1e21_V_per_m2": 12.9, "asymmetry": 0.04, "Vzz_axis": "at 89° to its shortest bond (to O)", "contact_hyperfine_field_T": null}}}, "structure": {"cell": {"a": 5.027, "b": 5.987, "c": 9.917, "beta": 92.35}, "sites": [["Cu", "1a", 0, 0, 0], ["Cu", "1a", 0.243, 0, 0.4977], ["Cu", "1b", 0.5023, 0.5, 0.8861], ["Sn", "1b", 0.8362, 0.5, 0.403], ["P", "1a", 0.4342, 0, 0.8051], ["P", "1a", 0.8019, 0, 0.2883], ["P", "1b", 0.2995, 0.5, 0.59], ["P", "1b", 0.961, 0.5, 0.0789], ["O", "1a", 0.0993, 0, 0.3221], ["O", "1a", 0.1347, 0, 0.8309], ["O", "1a", 0.4632, 0, 0.6527], ["O", "1a", 0.76, 0, 0.1345], ["O", "1b", 0.031, 0.5, 0.2321], ["O", "1b", 0.2631, 0.5, 0.7407], ["O", "1b", 0.5934, 0.5, 0.5608], ["O", "1b", 0.6564, 0.5, 0.0583], ["O", "2c", 0.0946, 0.299, 0.0132], ["O", "2c", 0.1354, 0.3084, 0.5175], ["O", "2c", 0.5842, 0.2, 0.8712], ["O", "2c", 0.6602, 0.2052, 0.3507]], "relaxed_in": "r²SCAN", "starting_structure": "a calculated one from the Materials Project"}, "ground_state": {"method": "r²SCAN", "program": "dft", "energy_above_hull_meV_per_atom": 80, "magnetic_order": "antiferromagnetic"}, "notes_on_the_results": {"notes": ["At Sn the calculation gives a contact hyperfine field of zero.", "By Löwdin's projections, Sn's valence shell holds 0.78 s and 1.34 p electrons, of which the p orbital along the axis of Vzz holds 0.41 electrons, and the two across it 0.46 each on average. These counts move charge from anions to cations, so they compare only between sites with like neighbours, and to about 0.03 electron. In our tests an imbalance of under 0.2 electron followed the gradient poorly. In a few test crystals an s electron was worth about +3.6 mm/s of shift, and a p electron −0.4.", "The remaining notes are on the crystal's structure and ground state.", "Without a U, the gap in r²SCAN of a compound with moments on an open d shell can be several times too narrow."]}, "run_times": {"this_property": ["r²SCAN single point with electric field gradients (48 atoms, 64 k-points, spin-polarised): 3.0 min on 16 vCPUs (AMD EPYC).", "r²SCAN single point (48 atoms, 64 k-points, spin-polarised): 3.5 min on 16 vCPUs (AMD EPYC).", "Together these used 1.8 vCPU-hours."]}}